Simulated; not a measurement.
{"formula": "LaAsO4", "space_group": "P2_1/c", "property": "band gap", "method": {"name": "HSE06, without phonons or spin–orbit coupling, but for the values that name the coupling", "program": "dft"}, "notes": ["Coordinates of k are in the reciprocal axes of the conventional cell."], "structure": {"cell": {"a": 6.777, "b": 7.234, "c": 8.448, "beta": 126.32}, "sites": [["La", "4e", 0.1829, 0.1544, 0.2823], ["As", "4e", 0.3094, 0.6632, 0.1958], ["O", "4e", 0.1067, 0.6597, 0.6103], ["O", "4e", 0.1791, 0.0019, 0.7471], ["O", "4e", 0.3416, 0.6086, 0.0174], ["O", "4e", 0.3986, 0.2142, 0.1195]], "relaxed_in": "r²SCAN", "starting_structure": "a calculated one from the Materials Project"}, "values": {"band_gap_eV": 6.35, "gap_type": "indirect", "valence_top_at": "zone-boundary point k = (0.5, 0, 0)", "conduction_bottom_at": "Γ", "least_direct_gap_eV": 6.47, "least_direct_gap_at": "Γ", "band_gap_with_spin_orbit_eV": 6.35}, "ground_state": {"method": "r²SCAN", "program": "dft", "energy_above_hull_meV_per_atom": 0, "band_gap_eV": 5.14, "magnetic_order": "none"}, "notes_on_the_results": {"notes": ["Spin–orbit coupling doesn't change the gap in r²SCAN on this structure, and so is taken not to change HSE06's."], "on_the_method": {"known_error": "In our tests on 19 crystals other than halides to which it gave over 6 eV, HSE06 missed the measured gap, mostly an edge of absorption, by 0.65 eV on average, and was usually too narrow."}}, "run_times": {"this_property": ["HSE06 single point with band energies (24 atoms, 20 k-points, bands at 7 k-points): 30 s on 16 vCPUs (AMD EPYC).", "r²SCAN+SOC single point with band energies (24 atoms, 36 k-points, with a search for the band edges over many further k-points): 31 s on 16 vCPUs (AMD EPYC).", "Together these used 16 vCPU-minutes.", "Of these, the runs added for a study of the band edges with spin–orbit coupling (methods run: r²SCAN+SOC) used 8.3 vCPU-minutes.", "A calculation may also rest on runs that weren't added for it."]}}